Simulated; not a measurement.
{"formula": "Ta2Mn21C6", "space_group": "Fmm2", "property": "plasma frequency and Fermi velocity", "method": {"name": "r²SCAN", "program": "The DFT code and BoltzTraP2 26.3.1", "known_error": "In our tests on 28 metals, its plasma frequencies missed the measured ones by 13% in the median and were mostly too high, most of all in the magnets Fe and FeSn, at 1.7 and 2.6 times the measured."}, "notes": ["BoltzTraP2 interpolated the bands from 280 irreducible k-points. The sums over the Fermi surface are at 300 K, without spin–orbit coupling. The plasma frequency is Drude's, unscreened. All electrons are taken to have one mean free path λ, which isn't calculated. Correlations that make electrons heavier are left out.", "These are the figures of the magnetic order that is given, and can change much with that order.", "The remaining notes are on the crystal's structure and ground state.", "r²SCAN can give a metal moments that are too large, or that the real one lacks, and can choose the wrong order.", "r²SCAN's large moments on Mn made several metals' volumes over 5% too large in our tests."], "caution": "The crystal's structure or ground state is in some doubt; see the notes after the results.", "values": {"plasma_frequency_eV": 1.07, "rms_fermi_velocity_1e5_m_per_s": 1.01, "resistivity_times_mean_free_path_1e-16_ohm_m2": 47.2, "lowest_plasma_frequency_eV": 1.04, "highest_plasma_frequency_eV": 1.12, "resistivity_times_mean_free_path_along_best_axis_1e-16_ohm_m2": 44.6, "resistivity_times_mean_free_path_along_worst_axis_1e-16_ohm_m2": 50.4, "spin_polarisation_of_current_percent": -1}, "structure": {"cell": {"a": 10.674, "b": 10.841, "c": 10.812}, "sites": [["Ta", "8b", 0.25, 0.25, 0], ["Mn", "4a", 0, 0, 0.2386], ["Mn", "8c", 0, 0.1732, 0.4178], ["Mn", "8c", 0, 0.1766, 0.0734], ["Mn", "8d", 0.1613, 0, 0.4184], ["Mn", "8d", 0.1681, 0, 0.0748], ["Mn", "16e", 0.1159, 0.1109, 0.6341], ["Mn", "16e", 0.1167, 0.1116, 0.858], ["Mn", "16e", 0.1662, 0.1701, 0.2513], ["C", "4a", 0, 0, 0.539], ["C", "4a", 0, 0, 0.9602], ["C", "8c", 0, 0.2132, 0.7388], ["C", "8d", 0.2262, 0, 0.7464]], "relaxed_in": "r²SCAN", "starting_structure": "a calculated one from the Alexandria database"}, "ground_state": {"method": "r²SCAN", "program": "dft", "energy_above_hull_meV_per_atom": 140, "magnetic_order": "ferrimagnetic", "kind_of_order_is_decided_in_this_method": false}, "notes_on_the_results": {"notes": ["The plasma frequency is 1.12 eV along a, 1.05 along c and 1.04 along b, with a root mean square of 1.07.", "The resistivity times λ is 44.6 × 10⁻¹⁶ Ω m² along a, 47.0 along c and 50.4 along b, with a harmonic mean of 47.2.", "The mean plasma frequency is 0.75 eV for the majority spin and 0.76 eV for the minority spin, which add in squares. In these sums the two spins have 0.26 and 0.20 states per eV and atom, with root-mean-square velocities of 0.96 and 1.08 × 10⁵ m/s. With one relaxation time, the current's spin polarisation is 1%, in favour of the minority spin.", "The remaining notes are on the crystal's structure and ground state.", "The crystal's relaxation began in space group Fm-3m with 29 atoms in the primitive cell, and didn't keep that symmetry.", "The magnetic order is undecided, since the runs disagree on how the lowest states rank."]}, "run_times": {"this_property": ["r²SCAN single point with band energies, 8 runs (29 atoms, 7×7×7 k-mesh, spin-polarised): from 2.3 min (bands at 46 k-points) to 4.9 min (bands at 160 k-points) on 16 vCPUs (Intel Xeon), summing to 28 min.", "BoltzTraP2, band interpolation and Boltzmann transport, 3 runs (29 atoms): from 5 s (22 bands, 46 irreducible k-points) to 6 s (23 bands, 125 irreducible k-points) on 4 vCPUs (AMD EPYC), summing to 16 s.", "Together these used 7.4 vCPU-hours."]}}